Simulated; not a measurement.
{"formula": "Li3MnSb4O12", "space_group": "P1", "property": "magnetic ground state among collinear orders", "method": {"name": "r²SCAN+U (U = 1.7 eV on Mn)", "program": "dft", "known_error": "On oxides and halides with a U in our tests, it told rightly whether a magnet has a net moment or is an antiferromagnet in 158 of 184, missed measured ordered moments by 0.3 μB on average, and gave an order to 10 of 11 that really have none. Its competing phases and elements may have used any of our builds. Put on one zero, their energies agreed within 0.13 meV per atom in nine of ten, but about one magnetic run in fifty ended in another state."}, "notes": ["The moments are spins alone, and a site's is that within a sphere whose radius is about 0.4 of its atom's shortest bond.", "The values with spin–orbit coupling rest on a further run, with no atom moved and the spins started along c. All the others leave it out."], "caution": "Some of these results are doubtful; see the notes after them.", "values": {"magnetic_order": "antiferromagnetic", "kind_of_order_is_decided_in_this_method": false, "net_moment_μB_per_formula_unit": 0.0, "site_moments_μB": {"Mn": [4.12, -4.12]}, "with_spin_orbit": {"sizes_of_spin_moments_μB": {"Mn": 4.12}}, "without_it_on_the_same_k_points": {"sizes_of_spin_moments_μB": {"Mn": 4.12}}, "list_of_orders": [{"order": "the ground state's order (spins opposed in all of the Mn–Mn pairs at 5.24 Å, all at 5.52 Å and all at 7.62 Å)", "energy_meV_per_magnetic_atom": -1.5}, {"order": "spins opposed in all of the Mn–Mn pairs at 5.24 Å, all at 5.52 Å and none at 7.62 Å", "energy_meV_per_magnetic_atom": -1.3}, {"order": "spins opposed in none of the Mn–Mn pairs at 5.24 Å, all at 5.52 Å and all at 7.62 Å", "energy_meV_per_magnetic_atom": -1.0}, {"order": "spins opposed in none of the Mn–Mn pairs at 5.24 Å, all at 5.52 Å and none at 7.62 Å", "energy_meV_per_magnetic_atom": -1.0}, {"order": "parallel spins", "energy_meV_per_magnetic_atom": 0}]}, "structure": {"cell": {"a": 5.237, "b": 5.516, "c": 7.617, "alpha": 85.92, "beta": 89.97, "gamma": 89.97}, "sites": [["Li", "1a", 0, 0, 0], ["Li", "1a", 0.0006, 0.0048, 0.4985], ["Li", "1a", 0.4971, 0.5169, 0.0035], ["Mn", "1a", 0.498, 0.506, 0.495], ["Sb", "1a", 0.4991, 0.9506, 0.2115], ["Sb", "1a", 0.5011, 0.9396, 0.7221], ["Sb", "1a", 0.9965, 0.4414, 0.2109], ["Sb", "1a", 0.9986, 0.4364, 0.7245], ["O", "1a", 0.1331, 0.4185, 0.9666], ["O", "1a", 0.1776, 0.1203, 0.2712], ["O", "1a", 0.1991, 0.7335, 0.6407], ["O", "1a", 0.3014, 0.2365, 0.6439], ["O", "1a", 0.3174, 0.6213, 0.2635], ["O", "1a", 0.3663, 0.9184, 0.9657], ["O", "1a", 0.6233, 0.9138, 0.4632], ["O", "1a", 0.6704, 0.6062, 0.7673], ["O", "1a", 0.6902, 0.2506, 0.1392], ["O", "1a", 0.8006, 0.7439, 0.1388], ["O", "1a", 0.8263, 0.1083, 0.7711], ["O", "1a", 0.8788, 0.4152, 0.4641]], "relaxed_in": "r²SCAN+U (U = 1.7 eV on Mn)", "starting_structure": "a calculated one from the Alexandria database"}, "ground_state": {"method": "r²SCAN+U", "program": "dft", "energy_above_hull_meV_per_atom": 74}, "notes_on_the_results": {"notes": ["By their coarse meshes of k-points, the list's energies can be several meV off.", "The magnetic order is undecided, since the lowest states are too close to rank with confidence. One of them has a net moment of 5.0 μB per formula unit, and the values are for another. Spins are opposed in all of the Mn–Mn pairs at 5.24 Å and in all at 5.52 Å. The spins form alternating (111) layers, 3.5 Å apart.", "This is the lowest state found from eight collinear starts. The list's distances and energies, per Mn, are from rougher runs with fewer k-points, on the structure relaxed from parallel spins. With the full k-points, and relaxed only where that promised a gain, this state lies 1.3 meV per Mn below parallel spins. Relaxing this order promised next to no gain, so its structure is the one to which the parallel start relaxed. The list leaves out further states, from −0.3 up.", "The electrons with a U may settle in several states, and this is the lowest that a search found in this cell.", "The ground state's Fermi level lies about 1.5 eV above a gap of about 0.8 eV, with 2 electrons between them for every 40 atoms.", "The crystal comes out as a metal with its U, which suits insulators: a U favours moments, and an order of charges or orbitals that would open a gap can be missed."]}}